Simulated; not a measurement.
{"formula": "SiC", "space_group": "F-43m", "property": "the elastic constants, and the bulk, shear and Young's moduli", "method": {"name": "small strains, starting from the crystal as relaxed in r²SCAN+rVV10", "program": "our DFT code", "run_in": "r²SCAN+rVV10", "as_run": ["Our DFT code strained the relaxed crystal, in r²SCAN+rVV10."], "in_general": "The cell is strained slightly along each independent direction, its atoms are relaxed, and the elastic constants are read from the stresses, in the ground state's own method and magnetic order. The moduli are Hill's means for a dense polycrystal at 0 K. They say how a perfect crystal gives at first, and nothing of when it yields or breaks. Our DFT code, VASP or ABINIT gives the forces and stresses, and our own scripts fit the constants to them. Outside our DFT code they also relax the atoms, and they correct VASP's stress for its cutoff."}, "notes": ["Our DFT code strained the relaxed crystal, in r²SCAN+rVV10."], "values": {"bulk_modulus_in_GPa": 229, "shear_modulus_in_GPa": 203, "Young's_modulus_in_GPa": 470}, "structure": {"cell": {"a": 4.352}, "sites": [["Si", "4a", 0, 0, 0], ["C", "4c", 0.25, 0.25, 0.25]], "relaxed_in": "r²SCAN+rVV10", "starting_structure": "a measured one from the Crystallography Open Database"}, "notes_on_the_results": {"notes": ["Elastic constants in GPa (atoms relaxed under strains of about 1%): C₁₁ = 414, C₁₂ = 137, C₄₄ = 262.", "A polycrystal, by Hill's mean: bulk modulus 229 GPa, shear modulus 203 GPa, Young's modulus 470 GPa, Poisson's ratio 0.16."]}, "run_times": {"this_calculation": ["Our DFT code, r²SCAN+rVV10 relaxation in a fixed cell for the elastic constants, 2 runs (2 atoms, 10×10×10 k-mesh, 3 steps): 7 to 8 s each on 4 vCPUs (Intel Xeon)."]}}